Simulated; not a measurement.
{"material": "amorphous Ta₀.₈Si₀.₂O₂.₄ on Si", "family": "amorphous insulators on silicon, germanium and other cubic channels", "design": {"channel": "Si", "host": "Ta", "guest": "Si", "share": 0.2, "nitrogen": 0}, "what": "one periodic stack of amorphous Ta₀.₈Si₀.₂O₂.₄ and Si(001), with two interfaces", "formula": "Ta28O100Si95", "method": "A stack is periodic, with two abrupt interfaces on Si(001), and has no native oxide, interlayer, hydrogen or fixed charge. The insulator has just enough extra anions to take the electrons of the faces' cut bonds. The insulator was melted and quenched between the faces by the learned potential PET-MAD, with every mass set to 25 u, under restraints that keep the channel whole, its back bonds free of anions, the anions apart and the film unpolarised. Then r²SCAN relaxed it for up to about eight steps at one k-point, with the channel's inner planes held, and lined up the two sides by the potentials at their atoms. The insulator's edges are medians over 6 cells of the glass alone, which PET-MAD quenched and r²SCAN relaxed. They are from PBE0 with 1/ε∞ of exact exchange, in one snapshot of PET-MAD's zero-point and 300 K vibrations. The channel's edges are HSE06's at r²SCAN's lattice, with the valence edge raised as spin–orbit coupling raises r²SCAN's. The code is our DFT code, but for the channel's lattice and spin–orbit shift and the glass's ε∞, which are VASP's.", "check_against_measurements": {"summary": "This method failed its check, against internal photoemission from one group on 12 channels and photoemission from seven groups on silicon. Between channels, a change in the insulator's conduction edge over the channel's valence edge was 0.68 eV off (root mean square), where 0.5 was allowed and predicting no change gives 0.70. A change of insulator was 0.69 eV off for electrons, against 0.64, and 0.87 for holes, against 0.92. Without silica, both were about twice as far off as predicting no change. Against internal photoemission, the conduction edges of insulators other than silica lay 0.5 eV too low on silicon, on average, and 0.5 eV too high on germanium. Barriers for holes were 0.7 eV too high on average, and Al₂O₃'s and HfO₂'s on silicon 0.9 to 2.3 eV too high. Nine of the alloy channels weren't compared, SiGe among them. The channel's gap, which the barrier for electrons subtracts, is unchecked, as are the density, the permittivity and the bonds.", "properties": {}}, "caveats": ["The potential feels no long-range field, and it sets where the ions near the interface end up, and so the interface's dipole. Melting eight pairs again in r²SCAN moved their mean barriers by up to 0.7 eV, and the standard errors leave that out.", "A stack has a gap if r²SCAN gives it over 0.3 eV at its one k-point. The others are averaged in, and the mean is unsound if they are the majority.", "By our own rule, a cell is partly crystallised if its cations' strongest Bragg peak is over half a perfect crystal's. Glassy ones have 0.15 to 0.4 of it, and some lie between.", "The hybrid's gaps of these glasses can miss those of real films by about 2 eV either way. Silica's is 9.9 eV against a measured 8.9 (Afanas'ev and Stesmans, 2000)."], "against_photoemission": "This very pair wasn't compared. In the check's Ta₂O₅ on Si, the barrier for holes is 0.53 eV above one group's measured value. This design may miss by another amount.", "this_stack": {"electron_barrier_ev": 0.418, "hole_barrier_ev": 4.519, "r2scan_gap_at_one_k_point_ev": 0.542}, "mean_of_all_stacks": {"electron_barrier_ev": 0.762, "hole_barrier_ev": 4.175, "percent_with_a_gap": 100.0}, "partly_crystallised": false, "strongest_bragg_peak_of_the_cations": 0.244, "mean_atom_of_the_channel_faces": {"bonds_to_insulator_anions": 2.062, "bonds_to_insulator_cations": 0.0, "bonds_along_the_face": 0.0, "share_with_under_four_bonds": 0.0}, "largest_force_left_ev_angstrom": 0.057, "quench_ps": 13.8, "structure_from_learned_potential": {"lattice_angstrom": [[10.88, 0.0, 0.0], [0.0, 10.88, 0.0], [0.0, 0.0, 33.169]], "sites_fractional": [["Si", 0.9762, 0.9696, 0.4101], ["Si", 0.2852, 0.2655, 0.4134], ["Si", 0.0238, 0.5211, 0.4115], ["Si", 0.2265, 0.7306, 0.4078], ["Si", 0.5327, 0.0254, 0.4041], ["Si", 0.7323, 0.2341, 0.4155], ["Si", 0.4729, 0.4914, 0.4094], ["Si", 0.7616, 0.7754, 0.4061], ["Si", 0.13, 0.371, 0.3732], ["Si", 0.3806, 0.1291, 0.3679], ["Si", 0.1216, 0.8738, 0.3679], ["Si", 0.3709, 0.6278, 0.3669], ["Si", 0.6274, 0.3798, 0.3731], ["Si", 0.876, 0.1285, 0.3729], ["Si", 0.6328, 0.8833, 0.3633], ["Si", 0.8756, 0.624, 0.3706], ["Si", 0.0024, 0.2507, 0.3307], ["Si", 0.2508, 0.0014, 0.3289], ["Si", 0.9975, 0.748, 0.3276], ["Si", 0.2476, 0.4969, 0.3282], ["Si", 0.5051, 0.2566, 0.3284], ["Si", 0.7593, 0.009, 0.3264], ["Si", 0.5005, 0.7523, 0.3276], ["Si", 0.7504, 0.4998, 0.3296], ["Si", 0.125, 0.125, 0.287], ["Si", 0.375, 0.375, 0.287], ["Si", 0.125, 0.625, 0.287], ["Si", 0.375, 0.875, 0.287], ["Si", 0.625, 0.125, 0.287], ["Si", 0.875, 0.375, 0.287], ["Si", 0.625, 0.625, 0.287], ["Si", 0.875, 0.875, 0.287], ["Si", 0.0, 0.0, 0.246], ["Si", 0.25, 0.25, 0.246], ["Si", 0.0, 0.5, 0.246], ["Si", 0.25, 0.75, 0.246], ["Si", 0.5, 0.0, 0.246], ["Si", 0.75, 0.25, 0.246], ["Si", 0.5, 0.5, 0.246], ["Si", 0.75, 0.75, 0.246], ["Si", 0.125, 0.375, 0.205], ["Si", 0.375, 0.125, 0.205], ["Si", 0.125, 0.875, 0.205], ["Si", 0.375, 0.625, 0.205], ["Si", 0.625, 0.375, 0.205], ["Si", 0.875, 0.125, 0.205], ["Si", 0.625, 0.875, 0.205], ["Si", 0.875, 0.625, 0.205], ["Si", 0.0, 0.25, 0.164], ["Si", 0.25, 0.0, 0.164], ["Si", 0.0, 0.75, 0.164], ["Si", 0.25, 0.5, 0.164], ["Si", 0.5, 0.25, 0.164], ["Si", 0.75, 0.0, 0.164], ["Si", 0.5, 0.75, 0.164], ["Si", 0.75, 0.5, 0.164], ["Si", 0.125, 0.125, 0.123], ["Si", 0.375, 0.375, 0.123], ["Si", 0.125, 0.625, 0.123], ["Si", 0.375, 0.875, 0.123], ["Si", 0.625, 0.125, 0.123], ["Si", 0.875, 0.375, 0.123], ["Si", 0.625, 0.625, 0.123], ["Si", 0.875, 0.875, 0.123], ["Si", 0.9976, 0.0001, 0.0814], ["Si", 0.2528, 0.2478, 0.0818], ["Si", 0.9964, 0.503, 0.0844], ["Si", 0.2475, 0.7519, 0.0826], ["Si", 0.5005, 0.0013, 0.0808], ["Si", 0.7527, 0.2449, 0.0826], ["Si", 0.4984, 0.5017, 0.0819], ["Si", 0.7477, 0.7534, 0.0798], ["Si", 0.1202, 0.3759, 0.0463], ["Si", 0.373, 0.1225, 0.0385], ["Si", 0.1218, 0.8731, 0.0403], ["Si", 0.3679, 0.6235, 0.042], ["Si", 0.6246, 0.373, 0.0434], ["Si", 0.8628, 0.1103, 0.0407], ["Si", 0.6237, 0.8796, 0.0372], ["Si", 0.8752, 0.6235, 0.0412], ["Si", 0.9799, 0.2604, 0.009], ["Si", 0.2623, 0.977, 0.9983], ["Si", 0.0216, 0.7218, 0.0008], ["Si", 0.221, 0.5138, 0.0037], ["Si", 0.5212, 0.2341, 0.0014], ["Si", 0.6886, 0.0089, 0.9807], ["Si", 0.4678, 0.7689, 0.0018], ["Si", 0.7777, 0.4672, 0.0047], ["O", 0.2775, 0.751, 0.6873], ["O", 0.0376, 0.9962, 0.4554], ["O", 0.1164, 0.4654, 0.6422], ["O", 0.7462, 0.7611, 0.9202], ["O", 0.5483, 0.3137, 0.6093], ["O", 0.1258, 0.6274, 0.4224], ["Si", 0.3187, 0.5253, 0.7843], ["O", 0.3556, 0.8627, 0.6193], ["O", 0.0581, 0.2155, 0.9699], ["O", 0.5336, 0.2086, 0.7689], ["O", 0.9567, 0.7773, 0.9605], ["O", 0.4547, 0.9662, 0.8054], ["O", 0.0171, 0.0666, 0.5405], ["O", 0.546, 0.6537, 0.8775], ["O", 0.4822, 0.778, 0.5052], ["O", 0.9639, 0.3042, 0.5246], ["O", 0.6333, 0.8173, 0.6211], ["O", 0.0418, 0.1245, 0.8997], ["O", 0.2114, 0.3339, 0.5269], ["Ta", 0.011, 0.5484, 0.7648], ["O", 0.963, 0.7979, 0.5211], ["Ta", 0.6075, 0.6438, 0.488], ["O", 0.7286, 0.497, 0.9582], ["O", 0.3551, 0.5958, 0.7415], ["O", 0.674, 0.7362, 0.4425], ["O", 0.5405, 0.7459, 0.749], ["O", 0.6179, 0.8932, 0.8636], ["O", 0.0734, 0.6148, 0.7162], ["O", 0.8822, 0.3651, 0.9928], ["O", 0.4745, 0.3023, 0.5314], ["Si", 0.1414, 0.1514, 0.9358], ["O", 0.3581, 0.3495, 0.862], ["Ta", 0.0612, 0.6138, 0.6596], ["O", 0.7767, 0.0746, 0.8564], ["Ta", 0.7008, 0.6715, 0.7403], ["Si", 0.8779, 0.2759, 0.7567], ["O", 0.3393, 0.5464, 0.9076], ["Ta", 0.5075, 0.9189, 0.6398], ["O", 0.7735, 0.2972, 0.721], ["O", 0.1672, 0.9175, 0.8394], ["Ta", 0.5895, 0.4084, 0.5615], ["Ta", 0.8561, 0.4154, 0.4944], ["O", 0.3977, 0.8174, 0.896], ["O", 0.4864, 0.8856, 0.6917], ["Ta", 0.6164, 0.5432, 0.8403], ["O", 0.2425, 0.1254, 0.5511], ["Ta", 0.6064, 0.0206, 0.827], ["O", 0.5286, 0.0919, 0.64], ["Ta", 0.1328, 0.0264, 0.7151], ["O", 0.1845, 0.696, 0.8585], ["O", 0.5081, 0.3055, 0.6876], ["O", 0.8692, 0.8704, 0.4222], ["Ta", 0.0566, 0.9358, 0.5082], ["O", 0.2971, 0.9595, 0.7339], ["O", 0.6369, 0.1472, 0.9878], ["O", 0.2187, 0.898, 0.5153], ["Ta", 0.367, 0.3705, 0.9217], ["O", 0.0917, 0.2599, 0.6081], ["O", 0.1155, 0.1886, 0.693], ["O", 0.9885, 0.9355, 0.7172], ["O", 0.271, 0.3962, 0.6949], ["O", 0.7219, 0.5158, 0.4771], ["Ta", 0.7369, 0.6666, 0.6269], ["O", 0.5387, 0.1663, 0.8485], ["Si", 0.2368, 0.8314, 0.6482], ["O", 0.4946, 0.5649, 0.4507], ["Ta", 0.0359, 0.7897, 0.8455], ["Ta", 0.8708, 0.9624, 0.7641], ["O", 0.8433, 0.5647, 0.7489], ["O", 0.591, 0.9499, 0.947], ["O", 0.249, 0.2407, 0.9199], ["Ta", 0.3796, 0.8915, 0.4842], ["O", 0.1317, 0.7424, 0.6281], ["O", 0.2816, 0.4326, 0.9682], ["Ta", 0.3796, 0.7872, 0.7342], ["O", 0.5254, 0.7118, 0.9605], ["O", 0.8507, 0.725, 0.5872], ["O", 0.303, 0.1428, 0.8151], ["O", 0.9922, 0.3723, 0.7586], ["Ta", 0.5749, 0.8095, 0.914], ["O", 0.2972, 0.7937, 0.7839], ["Ta", 0.0953, 0.2326, 0.5525], ["O", 0.1807, 0.9598, 0.6629], ["O", 0.6932, 0.666, 0.6834], ["O", 0.9052, 0.5582, 0.5288], ["O", 0.5536, 0.4064, 0.8988], ["O", 0.6813, 0.6375, 0.8015], ["O", 0.7643, 0.4912, 0.8681], ["O", 0.7829, 0.3088, 0.7938], ["O", 0.5396, 0.5486, 0.5343], ["Ta", 0.3482, 0.6711, 0.8714], ["O", 0.1731, 0.5265, 0.7894], ["Si", 0.8625, 0.6964, 0.539], ["O", 0.7924, 0.2859, 0.4566], ["O", 0.364, 0.3859, 0.7758], ["Si", 0.4856, 0.2371, 0.6445], ["O", 0.8015, 0.2489, 0.9137], ["O", 0.7324, 0.361, 0.5394], ["O", 0.9361, 0.9029, 0.8913], ["Ta", 0.6427, 0.3332, 0.7588], ["O", 0.5733, 0.397, 0.8132], ["O", 0.3341, 0.2322, 0.6378], ["O", 0.7107, 0.0105, 0.7806], ["O", 0.3794, 0.3791, 0.4207], ["O", 0.4752, 0.29, 0.9583], ["O", 0.9161, 0.1338, 0.7555], ["Si", 0.8918, 0.7789, 0.917], ["Ta", 0.1869, 0.3001, 0.6565], ["O", 0.4534, 0.5612, 0.6615], ["O", 0.4678, 0.9435, 0.4385], ["Ta", 0.2708, 0.9743, 0.7985], ["Ta", 0.7163, 0.3975, 0.9126], ["O", 0.6272, 0.1269, 0.4243], ["O", 0.7944, 0.8148, 0.7434], ["O", 0.9558, 0.6852, 0.8851], ["O", 0.1313, 0.0491, 0.7716], ["O", 0.3617, 0.8688, 0.9878], ["O", 0.2772, 0.7969, 0.4479], ["O", 0.1235, 0.6181, 0.9866], ["O", 0.9941, 0.6774, 0.8037], ["O", 0.204, 0.0296, 0.9558], ["O", 0.4025, 0.5854, 0.8211], ["O", 0.4181, 0.05, 0.5068], ["Ta", 0.4206, 0.2652, 0.818], ["Ta", 0.3411, 0.2084, 0.5133], ["O", 0.6675, 0.5359, 0.603], ["O", 0.811, 0.0182, 0.9506], ["O", 0.7296, 0.7266, 0.521], ["O", 0.2743, 0.2047, 0.4586], ["O", 0.8983, 0.6063, 0.6507], ["Ta", 0.8707, 0.0816, 0.9011], ["Ta", 0.4332, 0.4669, 0.7029], ["O", 0.9411, 0.906, 0.81], ["O", 0.5895, 0.49, 0.7362], ["O", 0.97, 0.4655, 0.4531]]}, "structure_after_r2scan": {"lattice_angstrom": [[10.88, 0.0, 0.0], [0.0, 10.88, 0.0], [0.0, 0.0, 33.169]], "sites_fractional": [["Si", 0.9757, 0.9679, 0.4091], ["Si", 0.2838, 0.2663, 0.4114], ["Si", 0.024, 0.5204, 0.4093], ["Si", 0.225, 0.7274, 0.4067], ["Si", 0.5316, 0.0231, 0.403], ["Si", 0.7297, 0.2297, 0.4131], ["Si", 0.472, 0.4884, 0.4089], ["Si", 0.7617, 0.7749, 0.4056], ["Si", 0.1295, 0.3706, 0.3721], ["Si", 0.3795, 0.1278, 0.3675], ["Si", 0.1218, 0.8729, 0.3677], ["Si", 0.3709, 0.6257, 0.367], ["Si", 0.6261, 0.3785, 0.3728], ["Si", 0.8762, 0.1268, 0.3724], ["Si", 0.6318, 0.8809, 0.3631], ["Si", 0.8741, 0.6233, 0.3704], ["Si", 0.0017, 0.2499, 0.3299], ["Si", 0.2502, 0.0007, 0.3283], ["Si", 0.9966, 0.7475, 0.3273], ["Si", 0.2479, 0.4965, 0.3275], ["Si", 0.5042, 0.2557, 0.328], ["Si", 0.7584, 0.0072, 0.3261], ["Si", 0.4996, 0.7507, 0.3273], ["Si", 0.7494, 0.4989, 0.3292], ["Si", 0.125, 0.125, 0.287], ["Si", 0.375, 0.375, 0.287], ["Si", 0.125, 0.625, 0.287], ["Si", 0.375, 0.875, 0.287], ["Si", 0.625, 0.125, 0.287], ["Si", 0.875, 0.375, 0.287], ["Si", 0.625, 0.625, 0.287], ["Si", 0.875, 0.875, 0.287], ["Si", 0.0, 0.0, 0.246], ["Si", 0.25, 0.25, 0.246], ["Si", 0.0, 0.5, 0.246], ["Si", 0.25, 0.75, 0.246], ["Si", 0.5, 0.0, 0.246], ["Si", 0.75, 0.25, 0.246], ["Si", 0.5, 0.5, 0.246], ["Si", 0.75, 0.75, 0.246], ["Si", 0.125, 0.375, 0.205], ["Si", 0.375, 0.125, 0.205], ["Si", 0.125, 0.875, 0.205], ["Si", 0.375, 0.625, 0.205], ["Si", 0.625, 0.375, 0.205], ["Si", 0.875, 0.125, 0.205], ["Si", 0.625, 0.875, 0.205], ["Si", 0.875, 0.625, 0.205], ["Si", 0.0, 0.25, 0.164], ["Si", 0.25, 0.0, 0.164], ["Si", 0.0, 0.75, 0.164], ["Si", 0.25, 0.5, 0.164], ["Si", 0.5, 0.25, 0.164], ["Si", 0.75, 0.0, 0.164], ["Si", 0.5, 0.75, 0.164], ["Si", 0.75, 0.5, 0.164], ["Si", 0.125, 0.125, 0.123], ["Si", 0.375, 0.375, 0.123], ["Si", 0.125, 0.625, 0.123], ["Si", 0.375, 0.875, 0.123], ["Si", 0.625, 0.125, 0.123], ["Si", 0.875, 0.375, 0.123], ["Si", 0.625, 0.625, 0.123], ["Si", 0.875, 0.875, 0.123], ["Si", 0.9965, 0.0008, 0.0809], ["Si", 0.253, 0.2479, 0.082], ["Si", 0.9967, 0.5029, 0.0844], ["Si", 0.2486, 0.7505, 0.0825], ["Si", 0.5012, 0.0004, 0.0809], ["Si", 0.7542, 0.2431, 0.0825], ["Si", 0.4987, 0.5014, 0.0822], ["Si", 0.747, 0.7536, 0.0803], ["Si", 0.1204, 0.3753, 0.0462], ["Si", 0.3735, 0.1223, 0.0385], ["Si", 0.1226, 0.8733, 0.0407], ["Si", 0.3688, 0.6216, 0.0414], ["Si", 0.6261, 0.3726, 0.0442], ["Si", 0.8621, 0.1093, 0.038], ["Si", 0.6237, 0.878, 0.0372], ["Si", 0.8746, 0.6248, 0.0413], ["Si", 0.9814, 0.2623, 0.0087], ["Si", 0.2649, 0.9744, 0.999], ["Si", 0.0223, 0.723, 0.0016], ["Si", 0.2187, 0.515, 0.0043], ["Si", 0.5246, 0.2332, 0.0026], ["Si", 0.7067, 0.0148, 0.9852], ["Si", 0.4693, 0.7686, 0.0027], ["Si", 0.7789, 0.4664, 0.0055], ["O", 0.271, 0.7233, 0.6844], ["O", 0.0381, 0.9946, 0.4545], ["O", 0.144, 0.4629, 0.6437], ["O", 0.7543, 0.7567, 0.9183], ["O", 0.5562, 0.2956, 0.6068], ["O", 0.1241, 0.626, 0.4225], ["Si", 0.3296, 0.5053, 0.7856], ["O", 0.3681, 0.8336, 0.6165], ["O", 0.0579, 0.2174, 0.969], ["O", 0.5511, 0.1911, 0.7719], ["O", 0.96, 0.7801, 0.9609], ["O", 0.4661, 0.9603, 0.8035], ["O", 0.0149, 0.062, 0.5399], ["O", 0.5541, 0.6537, 0.8761], ["O", 0.4837, 0.7762, 0.5052], ["O", 0.9586, 0.2999, 0.5232], ["O", 0.6472, 0.794, 0.6236], ["O", 0.0482, 0.1216, 0.8992], ["O", 0.2055, 0.3307, 0.5244], ["Ta", 0.0225, 0.528, 0.7665], ["O", 0.963, 0.7934, 0.5196], ["Ta", 0.6073, 0.6439, 0.4873], ["O", 0.725, 0.4963, 0.9593], ["O", 0.3606, 0.5716, 0.7414], ["O", 0.676, 0.7371, 0.4432], ["O", 0.5501, 0.7211, 0.7446], ["O", 0.6222, 0.8899, 0.8636], ["O", 0.0821, 0.5972, 0.7191], ["O", 0.8829, 0.3656, 0.9914], ["O", 0.4684, 0.2999, 0.5298], ["Si", 0.1431, 0.149, 0.9367], ["O", 0.3621, 0.3419, 0.8629], ["Ta", 0.0849, 0.609, 0.6613], ["O", 0.7857, 0.0679, 0.8539], ["Ta", 0.713, 0.6469, 0.7389], ["Si", 0.8947, 0.2548, 0.7609], ["O", 0.3486, 0.5464, 0.9066], ["Ta", 0.516, 0.8948, 0.6381], ["O", 0.7886, 0.2738, 0.7257], ["O", 0.1698, 0.9073, 0.8302], ["Ta", 0.5897, 0.3982, 0.5591], ["Ta", 0.8544, 0.4107, 0.4905], ["O", 0.4066, 0.814, 0.8964], ["O", 0.4817, 0.8612, 0.6893], ["Ta", 0.621, 0.5357, 0.8412], ["O", 0.2388, 0.123, 0.5482], ["Ta", 0.6185, 0.0135, 0.8269], ["O", 0.53, 0.0691, 0.637], ["Ta", 0.1433, 0.0154, 0.7117], ["O", 0.1951, 0.6936, 0.8576], ["O", 0.5123, 0.2761, 0.6847], ["O", 0.8688, 0.8696, 0.4221], ["Ta", 0.0556, 0.9322, 0.5069], ["O", 0.2962, 0.925, 0.7328], ["O", 0.6346, 0.1475, 0.9846], ["O", 0.2179, 0.8957, 0.514], ["Ta", 0.3662, 0.37, 0.9236], ["O", 0.0917, 0.2635, 0.606], ["O", 0.114, 0.1711, 0.686], ["O", 0.0036, 0.921, 0.7183], ["O", 0.2791, 0.3632, 0.697], ["O", 0.7225, 0.5149, 0.4755], ["Ta", 0.7552, 0.6455, 0.626], ["O", 0.5466, 0.1542, 0.8512], ["Si", 0.2468, 0.8149, 0.6454], ["O", 0.496, 0.5638, 0.4502], ["Ta", 0.0442, 0.7761, 0.8449], ["Ta", 0.8752, 0.9421, 0.763], ["O", 0.8522, 0.5397, 0.7511], ["O", 0.6088, 0.9451, 0.9487], ["O", 0.2539, 0.2366, 0.9213], ["Ta", 0.3794, 0.8875, 0.4829], ["O", 0.1356, 0.7367, 0.6248], ["O", 0.2729, 0.4367, 0.9663], ["Ta", 0.3859, 0.7563, 0.7328], ["O", 0.5299, 0.71, 0.9613], ["O", 0.8625, 0.71, 0.5863], ["O", 0.3148, 0.1286, 0.8184], ["O", 0.0083, 0.3514, 0.7606], ["Ta", 0.5841, 0.8095, 0.9168], ["O", 0.3258, 0.7764, 0.7847], ["Ta", 0.0905, 0.2297, 0.5503], ["O", 0.2028, 0.9476, 0.6606], ["O", 0.7085, 0.6314, 0.6829], ["O", 0.9076, 0.5511, 0.5261], ["O", 0.5592, 0.4024, 0.8987], ["O", 0.6863, 0.6228, 0.8005], ["O", 0.7681, 0.4916, 0.8704], ["O", 0.8021, 0.2918, 0.7983], ["O", 0.5445, 0.5432, 0.5343], ["Ta", 0.3612, 0.6697, 0.8704], ["O", 0.1846, 0.5083, 0.7921], ["Si", 0.8665, 0.6885, 0.5372], ["O", 0.7907, 0.2816, 0.4543], ["O", 0.3776, 0.3669, 0.7764], ["Si", 0.4904, 0.2156, 0.6403], ["O", 0.8063, 0.2455, 0.9115], ["O", 0.7277, 0.3505, 0.535], ["O", 0.9447, 0.8988, 0.8898], ["Ta", 0.6596, 0.3162, 0.7635], ["O", 0.5862, 0.3822, 0.8158], ["O", 0.3386, 0.2181, 0.6334], ["O", 0.7165, 0.9902, 0.7785], ["O", 0.3796, 0.3767, 0.4224], ["O", 0.4748, 0.2995, 0.9609], ["O", 0.9314, 0.1121, 0.7599], ["Si", 0.9, 0.7782, 0.9167], ["Ta", 0.1937, 0.2875, 0.6533], ["O", 0.4544, 0.5299, 0.6632], ["O", 0.4692, 0.9384, 0.4375], ["Ta", 0.2869, 0.9662, 0.7942], ["Ta", 0.7205, 0.3941, 0.9142], ["O", 0.6252, 0.124, 0.4238], ["O", 0.8038, 0.7922, 0.7403], ["O", 0.9675, 0.6803, 0.8866], ["O", 0.1702, 0.0705, 0.7643], ["O", 0.3651, 0.8686, 0.9866], ["O", 0.2793, 0.7914, 0.447], ["O", 0.1224, 0.619, 0.9866], ["O", 0.0032, 0.6585, 0.8051], ["O", 0.203, 0.0266, 0.9567], ["O", 0.4153, 0.5674, 0.8215], ["O", 0.4149, 0.0492, 0.5043], ["Ta", 0.4294, 0.2526, 0.8217], ["Ta", 0.3363, 0.2064, 0.51], ["O", 0.6828, 0.5179, 0.6019], ["O", 0.8201, 0.02, 0.9494], ["O", 0.7301, 0.7203, 0.5223], ["O", 0.2666, 0.2013, 0.4561], ["O", 0.9216, 0.5989, 0.6511], ["Ta", 0.8772, 0.0803, 0.9], ["Ta", 0.4412, 0.4319, 0.7039], ["O", 0.9417, 0.8851, 0.8087], ["O", 0.599, 0.4634, 0.7366], ["O", 0.9693, 0.46, 0.4503]]}, "definitions": "The barrier for holes is the channel's valence edge less the insulator's, and that for electrons is the insulator's conduction edge less the channel's. By our own rule, the glass's valence edge passes over one filled level for every 20 anions, which in oxides usually puts it 0.2 to 0.7 eV under the highest, and with nitrogen can put it further. Its conduction edge passes over up to as many empty levels that are spread over fewer than ten atoms.", "run_times": ["r²SCAN and HSE06 on the channel's crystal in our DFT code (8 atoms): 26 s on 16 vCPUs (Intel Xeon).", "melt, quench and vibrations of the glass with PET-MAD, 6 runs (102 atoms): 1,055 to 2,287 s each on 4 vCPUs (AMD EPYC, Intel Xeon).", "r²SCAN relaxation of the glass in our DFT code, 6 runs (102 atoms): 179 to 364 s each on 16 vCPUs (AMD EPYC, Intel Xeon).", "levels of the glass in our DFT code, once with HSE06 and twice with dielectric-dependent PBE0, 6 runs (102 atoms): 189 to 661 s each on 16 vCPUs (AMD EPYC, Intel Xeon).", "melt and quench of the insulator on the channel with PET-MAD, 10 runs (223 atoms): 658 to 1,407 s each on 16 vCPUs (AMD EPYC, Intel Xeon).", "r²SCAN relaxation of the stack in our DFT code, 10 runs (223 atoms): 102 to 227 s each on 16 vCPUs (AMD EPYC)."]}